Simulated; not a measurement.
{"formula": "SbSI", "space_group": "Pnma", "property": "Bader charges", "method": {"name": "r²SCAN+rVV10, with Bader's analysis of the density", "program": "our DFT code", "known_error": "In our tests on over 100 crystals, our DFT code's and VASP's mean charges of an element differed by 0.01 e in the median, and by about 0.3 e at most, in perchlorates, where our DFT code's match a calculation with all the electrons."}, "notes": ["A Bader charge is not an oxidation state: in a salt it's usually smaller, and in an alloy it also counts how the atoms share the space.", "Our own script averages the atoms' charges, and gives any maximum of the density on a bond between two like atoms of a non-metal or metalloid to those atoms.", "The values leave out spin–orbit coupling.", "The remaining notes are on the crystal's structure and ground state.", "The gap in r²SCAN+rVV10 is typically 20 to 30% too narrow, by our tests.", "With spin–orbit coupling a gap in r²SCAN+rVV10 is usually too narrow, so it needn't be nearer the real one than the gap without."], "caution": "The crystal's structure or ground state is in some doubt; see the notes after the results.", "values": {"mean_charges_e": {"Sb": 1.21, "S": -0.81, "I": -0.4}, "mean_basin_volumes_Å3": {"Sb": 22.9, "S": 26.2, "I": 41.1}}, "structure": {"cell": {"a": 8.632, "b": 4.086, "c": 10.234}, "sites": [["Sb", "4c", 0.1174, 0.25, 0.1239], ["S", "4c", 0.3459, 0.25, 0.4549], ["I", "4c", 0.0092, 0.25, 0.6731]], "relaxed_in": "r²SCAN+rVV10", "starting_structure": "a measured one from the Crystallography Open Database"}, "ground_state": {"method": "r²SCAN+rVV10", "program": "our DFT code", "energy_above_hull_meV_per_atom": 0, "magnetic_order": "none"}, "notes_on_the_results": {"notes": ["The remaining notes are on the crystal's structure and ground state.", "Only estimates put some other structures of this formula higher, so one may still be lower. They rest on stored DFT results in our DFT code's r²SCAN, shifted by a fit to the scale of our DFT code's r²SCAN+rVV10. Only the shift depends on structures that a learned potential relaxed."]}, "run_times": {"this_property": ["Our DFT code, r²SCAN+rVV10 single point with Bader charges (12 atoms, 120 k-points): 30 s on 4 vCPUs (AMD EPYC)."]}}